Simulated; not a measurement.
{"formula": "Sc4Sb2O", "space_group": "I4/mmm", "property": "plasma frequency and Fermi velocity", "method": {"name": "r²SCAN", "program": "The DFT code and BoltzTraP2 26.3.1", "known_error": "In our tests on 28 metals, its plasma frequencies missed the measured ones by 13% in the median and were mostly too high, most of all in the magnets Fe and FeSn, at 1.7 and 2.6 times the measured."}, "notes": ["BoltzTraP2 interpolated the bands from 918 irreducible k-points. The sums over the Fermi surface are at 300 K, without spin–orbit coupling. The plasma frequency is Drude's, unscreened. All electrons are taken to have one mean free path λ, which isn't calculated. Correlations that make electrons heavier are left out."], "values": {"plasma_frequency_eV": 2.65, "rms_fermi_velocity_1e5_m_per_s": 3.2, "resistivity_times_mean_free_path_1e-16_ohm_m2": 23.3, "lowest_plasma_frequency_eV": 1.96, "highest_plasma_frequency_eV": 2.94, "resistivity_times_mean_free_path_along_best_axis_1e-16_ohm_m2": 19.6, "resistivity_times_mean_free_path_along_worst_axis_1e-16_ohm_m2": 37.2}, "structure": {"cell": {"a": 4.204, "c": 15.863}, "sites": [["Sc", "4c", 0, 0.5, 0], ["Sc", "4e", 0, 0, 0.1764], ["Sb", "4e", 0, 0, 0.3608], ["O", "2a", 0, 0, 0]], "relaxed_in": "r²SCAN", "starting_structure": "a calculated one from the Alexandria database"}, "ground_state": {"method": "r²SCAN", "program": "dft", "energy_above_hull_meV_per_atom": 89, "magnetic_order": "none"}, "notes_on_the_results": {"notes": ["The plasma frequency is 2.94 eV in the ab plane and 1.96 along c, with a root mean square of 2.65. On their own k-mesh, these sums have 0.53 states per eV and atom at the Fermi level.", "The resistivity times λ is 19.6 × 10⁻¹⁶ Ω m² in the ab plane and 37.2 along c, with a harmonic mean of 23.3."]}, "run_times": {"this_property": ["r²SCAN single point with band energies, 2 runs (7 atoms, 400 k-points): 11 s (bands at 60 k-points) and 18 s (bands at 161 k-points) on 4 vCPUs (AMD EPYC).", "r²SCAN single point with band energies, 5 runs (7 atoms, 400 k-points): from 9 s (bands at 351 k-points) to 14 s (bands at 918 k-points) on 16 vCPUs (AMD EPYC), summing to 54 s.", "BoltzTraP2, band interpolation and Boltzmann transport, 4 runs (7 atoms, 6 bands): from 3 s (60 irreducible k-points) to 7 s (918 irreducible k-points) on 4 vCPUs (Intel Xeon), summing to 18 s.", "Together these used 18 vCPU-minutes."]}}